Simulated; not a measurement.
{"formula": "HoMnO3", "space_group": "Pnma", "property": "dielectric response", "method": {"name": "r²SCAN+U (U = 1.7 eV on Mn) finite displacements for the vibrations and the Born charges, by forces and Berry phases, and HSE06 perturbation theory for the electronic permittivity, at 0 K, in its magnetic order", "program": "our DFT code", "known_error": "In our tests of this method on magnetic insulators in which HSE06 gave a value, most of them with a U, the electronic permittivity was typically 5% from the measured one (12 crystals, whose mean errors reached 10%), and the static one typically 7% (15, many measured at room temperature, whose mean errors reached 21%), but no tested crystal had 4f in the core."}, "notes": ["Perturbation theory here doesn't take r²SCAN with spin, so the electronic permittivity is HSE06's, on the same structure.", "The indices and the reflectance, at normal incidence, hold well below the gap and above the vibrations, and the polarisability is by Clausius and Mossotti's relation. A single permittivity is a mean over directions, and the single index and the reflectance follow from the mean electronic permittivity. The principal indices are listed lowest first, and the birefringence is their spread.", "Tensors have x along a and y in the plane of a and b, and a Born tensor is that of the atom at its site's listed position, with a row for each direction of the field. An element's sites are numbered in the structure's order.", "The listed frequencies are harmonic, at Γ and transverse, with each degenerate set given once. Stability away from Γ wasn't calculated.", "The remaining notes are on the crystal's structure and ground state.", "A real form can lie above another if it is made at high pressure or temperature. DFT can also misrank two forms, as r²SCAN puts rutile above anatase, and hcp Co above bcc.", "Ho is calculated as trivalent, with its 4f electrons held in the core, so their moment and levels are left out. Its PAW file is pslibrary's, regenerated with an added f projector that was set by agreement with VASP.", "In our tests on oxides, the gap in r²SCAN with a U missed measured ones by 0.5 eV on average, and was about as often too wide as too narrow.", "r²SCAN+U can choose the wrong magnetic order, or give one to a crystal that really has none."], "caution": "Some of these results are doubtful; see the notes after them.", "structure": {"cell": {"a": 5.815, "b": 7.357, "c": 5.244}, "sites": [["Ho", "4c", 0.0848, 0.25, 0.4811], ["Mn", "4a", 0, 0, 0], ["O", "4c", 0.4588, 0.25, 0.6182], ["O", "8d", 0.1725, 0.5558, 0.7001]], "relaxed_in": "r²SCAN+U (U = 1.7 eV on Mn)", "starting_structure": "a calculated one from the Materials Project"}, "values": {"static_permittivity": 17.0, "electronic_permittivity": 4.92, "ionic_permittivity": 12.1, "refractive_index": 2.22, "principal_refractive_indices": [2.186, 2.198, 2.27], "birefringence": 0.084, "reflectance_below_the_gap": 0.143, "electronic_polarisability_Å3_per_formula_unit": 7.58, "static_permittivity_tensor": [[14.6, 0, 0], [0, 16.7, 0], [0, 0, 19.6]], "electronic_permittivity_tensor": [[4.78, 0, 0], [0, 4.83, 0], [0, 0, 5.15]], "born_charges_e": [{"site": "Ho", "mean": 3.81, "tensor": [[3.7, 0, -0.2], [0, 3.64, 0], [0.72, 0, 4.1]]}, {"site": "Mn", "mean": 3.3, "tensor": [[2.91, -0.42, -0.28], [-0.31, 3.41, -0.33], [-0.01, 0.3, 3.57]]}, {"site": "O1", "mean": -2.33, "tensor": [[-1.87, 0, -0.1], [0, -3.08, 0], [-0.14, 0, -2.04]]}, {"site": "O2", "mean": -2.39, "tensor": [[-2.37, 0, 0.61], [0.12, -1.99, 0.06], [0.18, 0.21, -2.82]]}], "infrared_active_frequencies_cm-1": [97, 120, 158, 180, 181, 205, 231, 258, 286, 286, 312, 334, 335, 336, 366, 374, 410, 479, 511, 526, 538, 538, 574, 579, 582], "permittivity_that_each_adds": [0.01, 0.1, 1.93, 1.84, 0.09, 0.18, 1.28, 1.66, 0.01, 0.0, 0.09, 0.21, 0.08, 0.11, 1.06, 1.4, 0.35, 0.61, 0.0, 0.18, 0.01, 0.01, 0.32, 0.1, 0.42], "other_optical_frequencies_cm-1": [82, 112, 113, 127, 139, 147, 163, 166, 202, 268, 273, 290, 317, 324, 328, 329, 342, 344, 362, 396, 398, 457, 468, 474, 490, 516, 537, 542, 576, 588, 597, 626], "highest_polar_longitudinal_frequency_cm-1": 705}, "measured": ["Measured: highest zone-centre phonon 615 cm⁻¹ (powder, polarized micro-Raman at room temperature).", "Measured on HoMnO3 (P63cm): static permittivity 16 (single crystal, along c, capacitance bridge at 100 kHz)."], "ground_state": {"method": "r²SCAN+U", "program": "our DFT code", "energy_above_hull_meV_per_atom": 13, "magnetic_order_without_4f_moments": "ferromagnetic"}, "notes_on_the_results": {"notes": ["Of the 12.1 that the ions add to the mean permittivity, 1.93 comes from the vibration at 158 cm⁻¹ (kinetic energy 36% O, 34% Ho and 30% Mn), 1.84 from that at 180 cm⁻¹ (34% Ho, 33% Mn and 32% O) and 1.66 from that at 258 cm⁻¹ (49% O and 47% Mn). The polar vibrations' mean frequency, weighted by what each adds and taken over inverse squares, is 230 cm⁻¹.", "The lowest optical vibration's kinetic energy is 85% Ho and 11% Mn, and the highest one's 98% O.", "Where the gap without exact exchange is narrow or closed, as it is here, HSE06's electronic permittivity can be far off.", "The structure's symmetry forbids piezoelectricity.", "For comparison, the crystal was relaxed again and calculated wholly in PBEsol, with a U of 3.9 eV on Mn. Its volume there is 0.7% smaller. Its gap on the k-mesh is then 0.52 eV. That gives a mean electronic permittivity of 6.42 and a static one of 18.6, with the lowest vibration at 80 cm⁻¹. That relaxation, and any run in PBEsol with phonons or Berry phases, count in this record's times, but not in its values.", "The remaining notes are on the crystal's structure and ground state.", "The crystal lies 13 meV per atom above another structure of this formula, a measured one (COD 4002323) in space group P6_3cm.", "The gap depends on the magnetic order: on the k-points of the final runs in r²SCAN+U, an order with opposed spins at +4.0 meV per Mn has a gap about 0.8 eV wider than the given order's."]}, "run_times": {"this_property": ["Our DFT code, r²SCAN+U finite-difference Γ-point phonons with their ground state (20 atoms, 180 k-points, spin-polarised): 31 min on 16 vCPUs (Intel Xeon).", "Our DFT code, r²SCAN+U single point with Berry-phase polarisation, 18 runs (20 atoms, 245 k-points, spin-polarised): 24 s to 2.7 min each on 16 vCPUs (Intel Xeon), summing to 27 min.", "Our DFT code, HSE06 single point (20 atoms, 36 k-points, spin-polarised): 3.3 min on 16 vCPUs (Intel Xeon).", "Our DFT code, HSE06 DFPT permittivity and Born charges with their ground state (20 atoms, 36 k-points, 144-point k-mesh for the field's response in a reduced basis, 12-point k-mesh for the exact exchange in that response, spin-polarised): 82 min on 32 vCPUs (Intel Xeon).", "Our DFT code, PBEsol+U single point, 5 runs (20 atoms, spin-polarised): from 11 s (24 k-points, light settings) to 57 s (180 k-points) on 4 vCPUs (AMD EPYC), summing to 2.1 min.", "Our DFT code, PBEsol+U single point (20 atoms, 192 k-points, spin-polarised): 19 s on 16 vCPUs (AMD EPYC).", "Our DFT code, PBEsol+U search for the lowest filling of the orbitals, 2 runs (20 atoms, 18 k-points, spin-polarised, light settings): 9 to 13 s each on 4 vCPUs (AMD EPYC).", "Our DFT code, PBEsol+U relaxation (20 atoms, 90 k-points, spin-polarised, 5 steps): 48 s on 16 vCPUs (AMD EPYC).", "Our DFT code, PBEsol+U single point with band energies, 3 runs (20 atoms, 180 k-points, spin-polarised): from 16 s (bands at 24 k-points) to 29 s (bands at 127 k-points) on 16 vCPUs (AMD EPYC), summing to 61 s.", "Our DFT code, PBEsol+U DFPT Γ-point phonons, permittivity and Born charges with their ground state (20 atoms, 180 k-points, 720-point k-mesh for the field's response in a reduced basis, spin-polarised): 53 min on 16 vCPUs (Intel Xeon).", "Together these used 75 vCPU-hours."]}}